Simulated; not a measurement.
{"formula": "C7H16N8O4S2", "space_group": "C2", "property": "band gap", "method": {"name": "HSE06, without phonons or spin–orbit coupling, but for the values that name the coupling", "program": "dft", "known_error": "In our tests on crystals of molecules or rare-gas atoms, HSE06's gap was 2 to 4.6 eV narrower than our G₀W₀'s and 3.8 narrower than one measured band gap, though 0.3 above one edge of absorption."}, "notes": ["Coordinates of k are in the reciprocal axes of the conventional cell."], "structure": {"cell": {"a": 25.964, "b": 3.886, "c": 15.642, "beta": 119.78}, "sites": [["C", "2a", 0, 0, 0], ["C", "2b", 0, 0.4833, 0.5], ["C", "4c", 0.0304, 0.2256, 0.959], ["C", "4c", 0.0511, 0.2563, 0.572], ["C", "4c", 0.1041, 0.4116, 0.3544], ["C", "4c", 0.1205, 0.6591, 0.8412], ["C", "4c", 0.1628, 0.6294, 0.2788], ["C", "4c", 0.1943, 0.7012, 0.784], ["H", "4c", 0.0148, 0.644, 0.4594], ["H", "4c", 0.0333, 0.8421, 0.0589], ["H", "4c", 0.0246, 0.2179, 0.256], ["H", "4c", 0.039, 0.2139, 0.3773], ["H", "4c", 0.0426, 0.6214, 0.8427], ["H", "4c", 0.0407, 0.8398, 0.7428], ["H", "4c", 0.0794, 0.4073, 0.2111], ["H", "4c", 0.1097, 0.9109, 0.7217], ["H", "4c", 0.1282, 0.4764, 0.1331], ["H", "4c", 0.1291, 0.4273, 0.4977], ["H", "4c", 0.1312, 0.4061, 0.9612], ["H", "4c", 0.1588, 0.9369, 0.6483], ["H", "4c", 0.178, 0.6296, 0.461], ["H", "4c", 0.1915, 0.7362, 0.1827], ["H", "4c", 0.1949, 0.4291, 0.9448], ["H", "4c", 0.2308, 0.7661, 0.6973], ["O", "4c", 0.0018, 0.3435, 0.1275], ["O", "4c", 0.0473, 0.1366, 0.6438], ["O", "4c", 0.0844, 0.2912, 0.0121], ["O", "4c", 0.0928, 0.1922, 0.5554], ["N", "4c", 0.0542, 0.2384, 0.3291], ["N", "4c", 0.0644, 0.7452, 0.8118], ["N", "4c", 0.1142, 0.4811, 0.2785], ["N", "4c", 0.1398, 0.5035, 0.4459], ["N", "4c", 0.1415, 0.7705, 0.7817], ["N", "4c", 0.1517, 0.4828, 0.9225], ["N", "4c", 0.1599, 0.6125, 0.1919], ["N", "4c", 0.1944, 0.8087, 0.7035], ["S", "4c", 0.2196, 0.8178, 0.3772], ["S", "4c", 0.2471, 1.0065, 0.1219]], "relaxed_in": "r²SCAN+rVV10", "starting_structure": "a measured one from the Crystallography Open Database"}, "values": {"band_gap_eV": 4.32, "gap_type": "direct", "valence_top_at": "zone-boundary point k = (0, 0, 0.5)", "conduction_bottom_at": "zone-boundary point k = (0, 0, 0.5)", "least_direct_gap_eV": 4.32, "band_gap_with_spin_orbit_eV": 4.32}, "ground_state": {"method": "r²SCAN+rVV10", "program": "dft", "energy_above_hull_meV_per_atom": 68, "band_gap_eV": 3.48, "magnetic_order": "none"}, "notes_on_the_results": {"notes": ["Spin–orbit coupling doesn't change the gap in r²SCAN on this structure, and so is taken not to change HSE06's."]}, "run_times": {"this_property": ["HSE06 single point with band energies (74 atoms, 12 k-points, bands at 4 k-points): 85 s on 32 vCPUs (Intel Xeon).", "r²SCAN single point, 2 runs (74 atoms): 7 s (20 k-points) and 36 s (80 k-points) on 16 vCPUs (AMD EPYC).", "r²SCAN single point with band energies, 2 runs (74 atoms, 20 k-points): 65 s (bands at 27 k-points) and 94 s (bands at 48 k-points) on 16 vCPUs (Intel Xeon).", "r²SCAN+SOC single point with band energies (74 atoms, 20 k-points, with a search for the band edges over many further k-points): 3.1 min on 16 vCPUs (Intel Xeon).", "Together these used 2.5 vCPU-hours.", "Of these, the runs added for a study of the band edges with spin–orbit coupling (methods run: r²SCAN, r²SCAN+SOC) used 1.7 vCPU-hours.", "A calculation may also rest on runs that weren't added for it."]}}